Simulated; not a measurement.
{"formula": "NaLiReCl6", "space_group": "P-31c", "property": "Bader charges", "method": {"name": "r²SCAN, with Bader's analysis of the density", "program": "our DFT code", "known_error": "In our tests on over 100 crystals, our DFT code's and VASP's mean charges of an element differed by 0.01 e in the median, and by about 0.3 e at most, in perchlorates, where our DFT code's match a calculation with all the electrons."}, "notes": ["A Bader charge is not an oxidation state: in a salt it's usually smaller, and in an alloy it also counts how the atoms share the space.", "Our own script averages the atoms' charges, and gives any maximum of the density on a bond between two like atoms of a non-metal or metalloid to those atoms.", "The values leave out spin–orbit coupling.", "The remaining notes are on the crystal's structure and ground state.", "With spin–orbit coupling a gap in r²SCAN is usually too narrow, so it needn't be nearer the real one than the gap without.", "The magnetic orders were compared without spin–orbit coupling, which is strong on Re, and can change which is lowest.", "r²SCAN can choose the wrong magnetic order, or give one to a crystal that really has none."], "caution": "The crystal's structure or ground state is in some doubt; see the notes after the results.", "values": {"mean_charges_e": {"Na": 0.9, "Li": 0.91, "Re": 1.85, "Cl": -0.61}, "mean_basin_volumes_Å3": {"Na": 9.7, "Li": 3.6, "Re": 13.4, "Cl": 30.6}}, "structure": {"cell": {"a": 6.351, "c": 12.081}, "sites": [["Na", "2b", 0, 0, 0], ["Li", "2c", "1/3", "2/3", 0.25], ["Re", "2d", "2/3", "1/3", 0.25], ["Cl", "12i", 0.0211, 0.3698, 0.6371]], "relaxed_in": "r²SCAN", "starting_structure": "a calculated one from the Alexandria database"}, "ground_state": {"method": "r²SCAN", "program": "our DFT code", "energy_above_hull_meV_per_atom": 0, "magnetic_order": "antiferromagnetic"}, "notes_on_the_results": {"notes": ["The remaining notes are on the crystal's structure and ground state.", "The ground state's band edges weren't searched for again with spin–orbit coupling, so its gap with that may be too wide.", "Without a U, the gap in r²SCAN of a compound with moments on an open d shell can be several times too narrow."]}, "run_times": {"this_property": ["Our DFT code, r²SCAN single point with Bader charges (36 atoms, 54 k-points, spin-polarised): 1.7 min on 16 vCPUs (Intel Xeon)."]}}